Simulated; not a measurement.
{"material": "amorphous SiO₂/largely crystalline HfO₂ with an oxide layer of 75% Sr and 25% La", "family": "dipole layers between amorphous silica and largely crystalline hafnia", "design": {"dopant": "La", "codopant": "Sr", "share": 75}, "added_cations_1e14_per_cm2": {"La": 1.81, "Sr": 5.44}, "method": "Learned potentials made this structure. NEP89 quenched the two films, and PET-MAD relaxed them, and then, with every mass set to 25 u, melted the middle of the stack at 5000 K, held it at 3200 K for 4.5 ps, cooled it to 1400 K in 9 ps and then to 100 K, and relaxed it. r²SCAN at 500 eV (PAW, Γ point, dipole correction) then relaxed it for up to 12 steps, towards 0.12 eV/Å. Atoms tagged 0 stayed where the potentials put them, and those tagged 2 moved as one body. The undoped stacks' and crystalline oxides' values were calculated beforehand in the DFT code, with the same PAW files. A threshold shift is the vacuum step of a blank, which is the same stack with a layer of HfO₂, less this stack's.", "check_against_measurements": "This method missed its check: for six elements, differences between mean shifts were 0.32 V off, where 0.25 was allowed and predicting no change gives 0.44. That supports a large change's direction, and not its size. The other quantities are unchecked. Measured with Sr alone, in other stacks: the most negative of five caps of unknown dose (Kirsch et al., Applied Physics Letters, 2008), whose shifts were 0.25 to 0.6 V in size (Sivasubramani et al., VLSI Symposium 2007).", "limits": "There is no silicon channel, gate metal or fixed charge, and the layer was put at the interface by hand. The potentials have no explicit long-range electrostatics. PET-MAD's energies favour large dipoles more than r²SCAN's do, so it probably exaggerates differences between layers. The slab's free faces can set its gap. The melt's height is fixed by an assumed volume for each oxide, which the added thickness mostly repeats.", "note": "This is one small glass. Its step scatters from glass to glass by 0.6 to 1.2 V, depending on the layer, so only the mean of many is a prediction. A state's shares are as the DFT code divides it among the atoms, and another division would give other shares.", "zero_of_the_shifts": "The blank only adds HfO₂ to HfO₂, which should shift nothing, yet its vacuum step lies 0.26 ± 0.05 V from that of the stack with no layer, for an unknown cause. So the zero of these shifts is unsure by about that much, and those from the blank were mostly more negative than the measured ones.", "threshold_shift_of_all_cells_V": {"mean": -1.017, "standard_error": 0.077, "cells": 128, "mean_from_the_stack_with_no_layer": -0.752}, "r2SCAN": {"vacuum_step_hafnia_less_silica_eV": 0.332, "slab_gap_eV": 4.052, "highest_filled_state_shares": {"O": 0.95, "Si": 0.0, "Hf": 0.05, "Sr": 0.0, "La": 0.0}, "lowest_empty_state_shares": {"O": 0.7, "Si": 0.24, "Hf": 0.0, "Sr": 0.05, "La": 0.01}, "threshold_shift_V": -1.921, "largest_force_left_eV_per_angstrom": 0.113, "dopants": {"La": {"effective_coordination_number": 5.17, "oxygen_bond_angstrom": 2.435, "share_of_its_oxygens_on_Si": 0.73, "share_of_its_oxygens_on_Hf": 0.36}, "Sr": {"effective_coordination_number": 5.39, "oxygen_bond_angstrom": 2.544, "share_of_its_oxygens_on_Si": 0.82, "share_of_its_oxygens_on_Hf": 0.29}}, "Si_O_Si_bridges": 39, "oxygens_on_one_Si": 18, "O_O_bonds": 0}, "structure_from_the_learned_potentials": {"cell_angstrom": [10.5, 10.5, 29.0], "elements": "O Si O O Si O O O O O O O Si Si O O Si Si O O Si O O O O O O Si Si O Si Si O Si Si Si O Si O O O Si Si O O O O O Si Si O O Si Si O O O O O O Si O O O O Si O O O O Si O O O O Hf O O Hf O O O O O O O Hf O O O O O O Hf O O O O Hf O O O Hf Hf O O Hf Hf O O O O O O O O Hf O Hf O Hf Hf O Hf O Hf O Hf O Hf Hf O Hf O O Hf O Hf Hf O O Hf O Hf O O O Sr Sr O Sr O Sr O O O La La Sr Sr O", "tags": "11101010001001110000010010011111101100010101111100010010000101001011001012222211221111222121212211221211112221111112122212222121211121212221121111111111111111111", "positions_angstrom": [[0.092, 6.514, 11.028], [0.65, 8.037, 10.788], [3.101, 9.504, 13.258], [10.174, 3.996, 5.181], [7.143, 1.228, 11.191], [6.128, 1.006, 5.659], [2.438, 2.486, 9.736], [4.032, 7.667, 8.282], [0.287, 7.834, 7.497], [8.171, 8.088, 7.846], [8.089, 2.379, 11.85], [9.475, 1.37, 5.572], [5.433, 10.312, 6.553], [3.078, 3.932, 9.473], [10.033, 8.77, 9.817], [7.609, 7.409, 12.53], [9.619, 8.668, 8.246], [2.504, 10.096, 6.815], [2.319, 4.42, 5.559], [2.261, 8.677, 6.012], [0.765, 8.012, 5.952], [7.004, 6.998, 9.936], [1.303, 0.606, 6.442], [10.314, 9.224, 5.341], [0.671, 8.784, 12.223], [5.412, 8.695, 6.235], [7.575, 3.194, 5.483], [0.52, 5.637, 16.289], [4.067, 2.346, 15.598], [4.353, 4.126, 10.497], [7.052, 6.4, 11.451], [7.547, 3.781, 12.525], [10.208, 4.078, 9.758], [4.936, 7.294, 6.978], [4.705, 4.643, 12.012], [0.66, 4.977, 10.802], [6.409, 2.52, 7.785], [6.594, 1.3, 8.846], [6.242, 6.45, 7.425], [2.05, 5.102, 10.011], [8.523, 5.543, 8.405], [1.546, 9.989, 13.052], [10.264, 0.127, 6.226], [7.975, 0.922, 9.718], [0.495, 4.25, 12.192], [2.085, 7.949, 10.096], [5.454, 6.12, 11.847], [4.264, 9.391, 10.425], [9.132, 2.937, 5.889], [0.816, 5.0, 5.813], [6.099, 10.469, 8.036], [0.99, 10.239, 14.538], [6.217, 2.586, 6.16], [9.75, 4.507, 8.278], [6.557, 0.169, 12.171], [9.269, 3.171, 7.493], [0.504, 5.069, 7.411], [4.152, 6.164, 6.102], [0.719, 6.55, 5.249], [5.847, 1.755, 10.225], [3.755, 4.588, 6.332], [3.507, 4.685, 13.054], [2.544, 9.824, 8.407], [3.454, 4.271, 7.896], [5.138, 3.526, 16.046], [7.463, 6.754, 8.418], [5.912, 3.641, 12.541], [7.877, 4.992, 11.452], [3.888, 0.28, 6.412], [4.923, 3.544, 5.833], [3.329, 8.711, 9.351], [9.679, 10.195, 7.689], [1.002, 9.528, 17.965], [2.621, 2.369, 21.799], [10.395, 2.36, 21.994], [4.025, 7.61, 22.289], [2.653, 0.612, 23.75], [7.905, 0.612, 23.751], [10.323, 3.972, 18.471], [1.25, 7.526, 19.587], [10.389, 5.857, 21.998], [7.899, 4.111, 23.765], [1.285, 4.169, 19.895], [6.338, 2.296, 18.106], [3.751, 0.585, 20.142], [9.367, 5.882, 18.493], [9.272, 4.107, 22.29], [2.649, 4.109, 23.76], [0.214, 0.606, 23.809], [3.821, 2.426, 18.373], [2.612, 5.855, 21.802], [4.052, 5.81, 18.169], [7.862, 5.855, 21.804], [7.68, 5.763, 19.6], [7.872, 2.371, 21.804], [10.396, 9.355, 21.99], [3.79, 4.181, 20.157], [8.972, 7.732, 20.129], [1.363, 2.36, 23.382], [7.902, 7.608, 23.755], [1.422, 5.458, 17.673], [5.46, 7.615, 23.819], [4.882, 7.816, 18.179], [10.29, 0.627, 18.587], [6.5, 7.45, 19.506], [6.478, 4.048, 20.041], [4.025, 4.111, 22.289], [6.614, 2.363, 23.386], [5.142, 9.36, 21.997], [3.834, 1.938, 14.018], [6.487, 0.58, 19.964], [0.994, 2.251, 18.194], [9.026, 3.975, 20.116], [9.988, 4.37, 16.422], [6.148, 9.456, 18.052], [0.21, 7.608, 23.814], [5.166, 4.034, 18.482], [5.465, 0.611, 23.812], [9.277, 7.606, 22.286], [5.458, 4.111, 23.818], [7.536, 9.296, 19.641], [4.031, 0.613, 22.285], [2.65, 7.608, 23.757], [6.609, 5.86, 23.389], [5.146, 2.364, 21.996], [7.632, 2.308, 19.715], [5.138, 5.863, 22.003], [2.318, 9.354, 19.703], [2.619, 9.358, 21.801], [2.52, 5.815, 19.583], [10.163, 7.784, 18.334], [8.99, 2.297, 18.118], [1.362, 9.356, 23.382], [3.628, 9.483, 18.183], [7.871, 9.358, 21.802], [2.383, 2.368, 19.722], [0.208, 4.107, 23.816], [9.282, 0.607, 22.284], [6.612, 9.36, 23.384], [9.021, 0.63, 20.162], [4.273, 7.79, 16.237], [1.358, 5.855, 23.386], [1.21, 0.566, 20.039], [5.025, 0.686, 18.458], [1.443, 0.854, 12.137], [4.373, 0.902, 16.364], [6.738, 5.227, 17.83], [7.63, 3.534, 16.19], [3.895, 1.156, 11.604], [8.229, 4.146, 13.904], [0.253, 1.516, 10.112], [8.96, 9.45, 18.174], [3.654, 5.505, 15.582], [10.376, 7.14, 16.368], [2.631, 3.095, 15.885], [1.264, 5.493, 14.865], [1.7, 3.093, 13.857], [2.821, 9.638, 15.867], [5.313, 8.679, 12.509], [9.644, 6.25, 13.496], [3.743, 7.647, 20.036]]}, "structure_after_r2SCAN": {"cell_angstrom": [10.5, 10.5, 29.0], "elements": "O Si O O Si O O O O O O O Si Si O O Si Si O O Si O O O O O O Si Si O Si Si O Si Si Si O Si O O O Si Si O O O O O Si Si O O Si Si O O O O O O Si O O O O Si O O O O Si O O O O Hf O O Hf O O O O O O O Hf O O O O O O Hf O O O O Hf O O O Hf Hf O O Hf Hf O O O O O O O O Hf O Hf O Hf Hf O Hf O Hf O Hf O Hf Hf O Hf O O Hf O Hf Hf O O Hf O Hf O O O Sr Sr O Sr O Sr O O O La La Sr Sr O", "tags": "11101010001001110000010010011111101100010101111100010010000101001011001012222211221111222121212211221211112221111112122212222121211121212221121111111111111111111", "positions_angstrom": [[0.062, 6.387, 10.975], [0.592, 7.919, 10.77], [2.898, 9.241, 13.193], [10.174, 3.996, 5.181], [7.155, 1.123, 11.183], [6.128, 1.006, 5.659], [2.381, 2.408, 9.571], [4.032, 7.667, 8.282], [0.287, 7.834, 7.497], [8.171, 8.088, 7.846], [8.053, 2.306, 11.844], [9.475, 1.37, 5.572], [5.433, 10.312, 6.553], [3.045, 3.856, 9.426], [10.0, 8.712, 9.816], [7.482, 7.285, 12.526], [9.619, 8.668, 8.246], [2.504, 10.096, 6.815], [2.319, 4.42, 5.559], [2.261, 8.677, 6.012], [0.765, 8.012, 5.952], [6.967, 7.003, 9.917], [1.303, 0.606, 6.442], [10.314, 9.224, 5.341], [0.52, 8.604, 12.233], [5.412, 8.695, 6.235], [7.575, 3.194, 5.483], [0.369, 5.173, 16.016], [3.871, 1.929, 15.344], [4.363, 3.955, 10.385], [6.946, 6.322, 11.396], [7.486, 3.733, 12.429], [10.203, 4.008, 9.723], [4.936, 7.294, 6.978], [4.639, 4.515, 11.903], [0.648, 4.846, 10.815], [6.409, 2.52, 7.785], [6.594, 1.3, 8.846], [6.242, 6.45, 7.425], [2.047, 5.005, 10.039], [8.523, 5.543, 8.405], [1.422, 9.875, 12.897], [10.264, 0.127, 6.226], [7.985, 0.902, 9.682], [0.42, 4.054, 12.15], [2.029, 7.914, 10.069], [5.348, 6.017, 11.737], [4.226, 9.336, 10.442], [9.132, 2.937, 5.889], [0.816, 5.0, 5.813], [6.099, 10.469, 8.036], [0.862, 10.373, 14.324], [6.217, 2.586, 6.16], [9.75, 4.507, 8.278], [6.635, 0.013, 12.133], [9.269, 3.171, 7.493], [0.504, 5.069, 7.411], [4.152, 6.164, 6.102], [0.719, 6.55, 5.249], [5.851, 1.669, 10.237], [3.755, 4.588, 6.332], [3.396, 4.482, 12.861], [2.544, 9.824, 8.407], [3.454, 4.271, 7.896], [4.98, 3.057, 15.803], [7.463, 6.754, 8.418], [5.861, 3.556, 12.479], [7.769, 4.912, 11.314], [3.888, 0.28, 6.412], [4.923, 3.544, 5.833], [3.293, 8.678, 9.356], [9.679, 10.195, 7.689], [0.816, 8.985, 17.62], [2.395, 1.837, 21.469], [10.17, 1.829, 21.664], [3.799, 7.078, 21.959], [2.428, 0.08, 23.42], [7.679, 0.081, 23.42], [10.135, 3.447, 18.174], [1.027, 7.031, 19.332], [10.163, 5.325, 21.668], [7.673, 3.58, 23.435], [1.084, 3.646, 19.563], [6.15, 1.778, 17.78], [3.534, 0.063, 19.819], [9.121, 5.328, 18.118], [9.046, 3.576, 21.959], [2.423, 3.577, 23.43], [-0.011, 0.074, 23.479], [3.631, 1.893, 18.062], [2.387, 5.323, 21.472], [3.842, 5.313, 17.837], [7.637, 5.323, 21.474], [7.463, 5.246, 19.277], [7.646, 1.839, 21.474], [10.17, 8.824, 21.66], [3.574, 3.662, 19.817], [8.756, 7.174, 19.786], [1.137, 1.828, 23.052], [7.676, 7.076, 23.425], [1.171, 5.115, 17.449], [5.235, 7.083, 23.489], [4.694, 7.308, 17.869], [10.085, 0.095, 18.257], [6.29, 6.94, 19.188], [6.266, 3.531, 19.703], [3.799, 3.58, 21.959], [6.388, 1.831, 23.056], [4.916, 8.828, 21.667], [3.604, 1.667, 13.751], [6.275, 0.062, 19.646], [0.803, 1.718, 17.872], [8.816, 3.456, 19.788], [9.966, 3.803, 16.08], [5.966, 8.947, 17.722], [-0.015, 7.077, 23.484], [4.951, 3.524, 18.148], [5.239, 0.08, 23.482], [9.051, 7.074, 21.956], [5.232, 3.58, 23.488], [7.339, 8.78, 19.307], [3.805, 0.082, 21.955], [2.424, 7.076, 23.426], [6.383, 5.329, 23.059], [4.92, 1.832, 21.666], [7.427, 1.791, 19.386], [4.913, 5.331, 21.673], [2.112, 8.833, 19.394], [2.394, 8.827, 21.471], [2.326, 5.312, 19.28], [9.971, 7.222, 18.044], [8.802, 1.792, 17.789], [1.136, 8.824, 23.051], [3.446, 8.98, 17.882], [7.646, 8.827, 21.472], [2.184, 1.839, 19.397], [-0.018, 3.575, 23.485], [9.056, 0.076, 21.954], [6.386, 8.828, 23.053], [8.802, 0.098, 19.816], [4.107, 7.367, 15.917], [1.132, 5.324, 23.056], [0.985, 0.03, 19.708], [4.845, 0.172, 18.152], [1.357, 0.608, 11.831], [4.168, 0.433, 16.02], [6.513, 4.748, 17.507], [7.466, 3.112, 15.913], [3.754, 1.134, 11.395], [8.141, 4.143, 13.805], [0.2, 1.417, 9.891], [8.779, 8.896, 17.853], [3.591, 5.092, 15.226], [10.095, 6.626, 16.01], [2.477, 2.717, 15.721], [1.206, 5.132, 14.655], [1.305, 2.659, 13.856], [2.574, 9.188, 15.661], [5.252, 8.624, 12.582], [9.536, 6.216, 13.474], [3.534, 7.13, 19.709]]}, "run_times": ["melt and quench of 2 cells with the learned potential PET-MAD, 64 runs (161 atoms): 2,054 to 5,359 s each on 4 vCPUs (AMD EPYC, Intel Xeon).", "r²SCAN relaxation, 128 runs (161 atoms): 134 to 1,491 s each on 16 vCPUs (AMD EPYC, Intel Xeon).", "HSE06 single point, 4 runs (161 atoms): 350 to 534 s each on 16 vCPUs (AMD EPYC)."]}